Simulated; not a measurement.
{"step": "HCl* → Cl* + H*", "covered_by": "O*, 9 in the cell, or 7.2 a nm²", "face": "tetragonal WSi₂(112)", "about": "Part of a network of reactions for the thermal atomic layer deposition of WSi2 on itself. The slab was cut from the crystal at rev-vdW-DF2's lattice (a = 3.226, c = 7.858 Å), and is 8.4 Å thick, with its lowest 57% of atoms held and Si outermost. In rev-vdW-DF2 it had the lowest surface energy of 19 endings of 9 low-index faces that aren't polar, each in its smallest cell, at chemical potentials midway between those of the film's equilibria with its two neighbouring solids. In rev-vdW-DF2's tests of this slab with Cl, CO and an adatom, a finer k-mesh than the energies' moved an energy of adsorption by up to 0.005 eV (0.3%), a wider cell (where the site was the same) by 0.04 eV (2.4%), and more held layers by 0.09 eV (5.5%), where the percentages are of those energies' mean size. Its outer atoms shift off their symmetric places, in patterns that lie within 0.02 eV a cell of one another. The film is taken to be this form of the crystal, though it may grow in another, or be amorphous.", "method": "Plane-wave PAW DFT in our DFT code. rev-vdW-DF2 made the structures and vibrations, from starts that learned potentials proposed, and r²SCAN+rVV10, optB88-vdW and RPBE are single points on those structures. optB88-vdW is close kin to rev-vdW-DF2, so their agreement shows little. RPBE has no dispersion, so it binds large fragments too weakly, to the slab and to each other. A star marks what is adsorbed. Energies are electronic, with no zero-point energy unless they say so. PET-MAD ran with D3 dispersion. The slab is W24Si60, with its lowest 48 atoms held, in a cell of 1.24 nm² by 25 Å, with a dipole correction. Its k-mesh is 2×2 shifted for structures and 3×3 for energies, which are extrapolated from a Gaussian smearing of 0.2 eV. Each energy had a search for lower electronic states. rev-vdW-DF2's also tested for a magnet, and the other methods have spin only where it found one. In a bond or a structure the slab's atoms are marked (s) and the layer's (l), and z is from the slab's highest atom under the layer alone. Atoms count as bonded within 1.22 times the sum of their covalent radii plus 0.1 Å, and hollows of different stacking aren't told apart. Wavenumbers are with the slab held still, so by the reduced mass the stretch of a bond to one of its atoms is too low, by up to about half where that atom is much the lighter. The layer is held still too, so the stretch of a heavy atom's bond to one of its light atoms can be several times too low. The layer's copies are spectators, and whatever the equation names is added to them. Every structure has that same count, which stay whole on the slab but are arranged anew, and its energy is taken against the layer alone, as its own search arranged it, which needn't be the lowest way. What is added can squeeze the spectators into the rest of a small cell, which can cost more than on a wide face at this coverage. Only a metal atom that is added, bare or in a complex, may bond to spectators, and not if one of its ligands is their like. Any other bond to one counts as another species, and so as another step. Whether such a layer would form, or last at a process's temperature, isn't tested here. Each reactant and product is at its lowest found, in a cell of its own with the whole layer.", "the_layer_alone_in_rev-vdW-DF2": {"copies_by_their_bonds": {"O to 2 Si": 5, "O to 2 Si and 1 W": 4}, "it_rebuilds_the_face": "It moves atoms of the slab by up to about 1.3 Å."}, "search": "The learned potential PET-MAD began 18 scans and 40 guesses with the bonds half made, tried tops in 112 further arrangements of the spectators, and refined the lowest.", "known_errors": ["Against 15 barriers of small molecules on Ru, Rh, Ir and NiAl, derived from measurements (three are those of functionals that match molecular beams, one of them RPBE), the mean absolute error was 0.41 eV (46% of the mean size) in rev-vdW-DF2, 0.50 (55%) in r²SCAN+rVV10, 0.35 (39%) in optB88-vdW and 0.16 (18%) in RPBE. On average rev-vdW-DF2 put the 7 from the gas 0.56 eV (77%) too low, the 5 splittings on the surface 0.29 eV (31%) too low and the 3 recombinations 0.28 eV (22%) too high. In rev-vdW-DF2, 29 differences between them of over 0.2 eV (0.87 on average) were 58% off, and 86% had the right sign. So rev-vdW-DF2 missed our pass mark (0.2 eV and 25%, with differences under 50% off and 85% right in sign). RPBE met it. Trends between faces are barely tested. No measured case had a halogen, a precursor or a large ligand, or was on Mo or a silicide.", "That check is of clean faces. Among spectators only two values were checked, water's binding among O on Ru and CO's barrier to burning among O on Rh (with 0.44 of a layer, against the measured 0.5), and the mean absolute error was 0.18 eV (20% of the mean size) in rev-vdW-DF2, 0.33 (37%) in r²SCAN+rVV10, 0.18 (21%) in optB88-vdW and 0.27 (30%) in RPBE. These are too few for a pass.", "A lower arrangement may exist. A fragment that is no step's reactant has seldom had such a start.", "Of 161 random states and tops on covered faces, a search twice as long from another seed found one lower by over 0.1 eV for 29 (18%), by 1.12 eV at most, and only a higher one for 25. It found one for 1 of the 2 that had none.", "In 14 random cases with no spin in the narrower cells, VASP's r²SCAN+rVV10 gave the saddles' heights over their two ends within 0.008 eV of this program's on average (1.0% of their mean size), and 0.04 eV at worst."], "outcome": "Its barrier is unknown, which doesn't show that the step is slow. At the top that was found, a spectator had reacted or been pushed off, or an atom of the slab had left its site. That may mean that the layer leaves it no room or reacts with it, or only that the search failed.", "reaction_energy_eV": {"covered": {"r²SCAN+rVV10": -2.44, "optB88-vdW": -2.29, "RPBE": -2.04, "signs": "agree"}, "clean": {"rev-vdW-DF2": -1.84, "r²SCAN+rVV10": -2.06, "optB88-vdW": -1.88, "RPBE": -1.83}}, "notes_on_the_results": {"doubts": ["HCl*, with the layer, moves an atom of the slab by about 1.23 Å, so it doesn't simply lie on the face as that was cut.", "Cl*, with the layer, moves an atom of the slab by about 1.55 Å, so it doesn't simply lie on the face as that was cut.", "H*, with the layer, moves an atom of the slab by about 1.52 Å, so it doesn't simply lie on the face as that was cut."]}, "run_times": ["a search for a fragment's layers with the learned potential PET-MAD (113 atoms): 4,256 s on 16 vCPUs (AMD EPYC).", "anneals by molecular dynamics, and relaxations with a learned potential, and not DFT (93 atoms): 130 s on one shared H100.", "relaxations with a learned potential, and not DFT (93 atoms): 2 s on one shared H100.", "rev-vdW-DF2 relaxation of a slab in our DFT code, 4 runs (93 atoms): 65 to 111 s each on 16 vCPUs (AMD EPYC, Intel Xeon).", "rev-vdW-DF2 single point on a slab in our DFT code, with a search for lower electronic states, 3 runs (93 to 95 atoms): 18 to 367 s each on 16 vCPUs (AMD EPYC).", "a search for a fragment's poses with the learned potential PET-MAD (86 atoms): 154 s on 16 vCPUs (AMD EPYC).", "a search for a step's saddles with the learned potential PET-MAD, 2 runs (86 to 95 atoms): 921 to 1,834 s each on 16 vCPUs (AMD EPYC, Intel Xeon).", "a search for a fragment's poses among spectators with the learned potential PET-MAD (95 atoms): 633 s on 16 vCPUs (Intel Xeon).", "rev-vdW-DF2 search for a saddle and its ends in our DFT code, with the learned potential PET-MAD choosing the steps (95 atoms): 714 s on 16 vCPUs (AMD EPYC).", "r²SCAN+rVV10 single point on a slab in our DFT code, with a search for lower electronic states, 2 runs (93 to 95 atoms): 196 to 213 s each on 16 vCPUs (AMD EPYC, Intel Xeon).", "optB88-vdW single point on a slab in our DFT code, with a search for lower electronic states, 2 runs (93 to 95 atoms): 32 to 55 s each on 16 vCPUs (AMD EPYC).", "RPBE single point on a slab in our DFT code, with a search for lower electronic states, 2 runs (93 to 95 atoms): 41 to 82 s each on 16 vCPUs (AMD EPYC, Intel Xeon).", "rev-vdW-DF2 force constants of an adsorbate by finite differences in our DFT code (95 atoms): 365 s on 16 vCPUs (Intel Xeon)."]}